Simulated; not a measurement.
{"formula": "Mn3CoAsP3", "space_group": "Pm", "property": "altermagnetism and spin splitting", "method": {"name": "r²SCAN", "program": "dft", "known_error": "Its classing of a given order agreed with a second analysis for all 137 antiferromagnets in our tests, so it is as sure as the calculated order and structure."}, "notes": ["The remaining notes are on the crystal's structure and ground state.", "r²SCAN puts the magnetic metals Cr, Fe and Co too low in energy beside many of their compounds, so one that has been made can seem unstable, most of all where that element is among its competing phases.", "r²SCAN can give a metal moments that are too large, or that the real one lacks, and can choose the wrong order."], "values": {"is_altermagnet": false, "largest_spin_moment_within_a_sphere_μB": 2.52}, "structure": {"cell": {"a": 5.264, "b": 3.31, "c": 5.876, "beta": 90.6}, "sites": [["Mn", "1a", 0, 0, 0], ["Mn", "1a", 0.4825, 0, 0.9097], ["Mn", "1b", 0.0007, 0.5, 0.3831], ["Co", "1b", 0.4853, 0.5, 0.4899], ["As", "1a", 0.7917, 0, 0.6165], ["P", "1a", 0.3059, 0, 0.2822], ["P", "1b", 0.1934, 0.5, 0.7686], ["P", "1b", 0.6857, 0.5, 0.1311]], "relaxed_in": "r²SCAN", "starting_structure": "a calculated one, made by putting other elements into a structure from the Materials Project or the Crystallography Open Database and relaxing it with the learned potential PET-OMat"}, "ground_state": {"method": "r²SCAN", "program": "dft", "energy_above_hull_meV_per_atom": 76, "magnetic_order": "antiferromagnetic"}, "notes_on_the_results": {"notes": ["In the calculated order, spins are parallel out to 2.60 Å, and opposed in all of the Mn1–Mn2 pairs at 2.77 Å and in none of the Mn1–Mn3 pairs at 2.79 Å. An element's sites are numbered as they come in the structure. The real crystal's pattern can be another.", "It isn't an altermagnet, since a translation takes one spin's atoms to the other's, which makes the two spins' bands the same at every k-point. None of the orders that were searched is one."]}}